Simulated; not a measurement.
{"formula": "Fe6Zn2C", "space_group": "P4/mmm", "property": "optical response and colour of a metal", "method": {"name": "r²SCAN", "program": "dft", "known_error": "In our tests on 21 metals, its reflectance near 633 nm missed the measured one by 4 percentage points in the median, but by 19 to 28 in copper, TiN and AuAl₂, and in an earlier test by 38 in VN."}, "notes": ["The spectrum is that of independent particles, without local fields or spin–orbit coupling. The free electrons' damping isn't calculated, but taken as 0.1 eV. The transitions between bands are smeared by 0.1 eV, and their lifetimes, which would smooth peaks and dips, are left out.", "A reflectance is a flat surface's at normal incidence, and the colour is that of its mirror reflection in daylight. They and ε are means over polarisations. The film is free-standing and has that mean ε, and the sunlight is AM1.5G. The sphere is far smaller than the wavelength, and a value for a range is a mean over photon energy.", "These are the figures of the magnetic order that is given, and can change much with that order. The plasma energy and colour can be far off if the moments are false.", "The lowest plasmon is taken as the first energy at which ε₁ rises through zero with an ε₂ under 2, or under 5 if that zero is sharp. The strongest peak of energy loss can lie far higher. Over 8 eV ε₁ often grazes zero, so the plasmon can be many eV wide, and another zero could have counted. Its energy hasn't been tested against measurement.", "The remaining notes are on the crystal's structure and ground state.", "r²SCAN puts the magnetic metals Cr, Fe and Co too low in energy beside many of their compounds, so one that has been made can seem unstable, most of all where that element is among its competing phases.", "r²SCAN can give a metal moments that are too large, or that the real one lacks, and can choose the wrong order."], "structure": {"cell": {"a": 3.878, "c": 6.86}, "sites": [["Fe", "2e", 0, 0.5, 0.5], ["Fe", "2f", 0, 0.5, 0], ["Fe", "2g", 0, 0, 0.2787], ["Zn", "2h", 0.5, 0.5, 0.2532], ["C", "1a", 0, 0, 0]], "relaxed_in": "r²SCAN", "starting_structure": "a calculated one, made by putting other elements into a structure from the Materials Project or the Crystallography Open Database and relaxing it with the learned potential PET-OMat"}, "values": {"unscreened_plasma_energy_of_free_electrons_eV": 3.78, "least_unscreened_plasma_energy_over_polarisations_eV": 3.03, "polarisation_of_plasmon_and_onset": "across c", "lowest_plasmon_eV": 15.74, "interband_onset_eV": null, "reflectance_percent": {"450 nm": 49, "550 nm": 52, "633 nm": 60, "650 nm": 61}, "permittivity_at_633_nm": {"ε1": -6.5, "ε2": 20}, "interband_ε2": {"0.5 eV": 82, "0.75 eV": 41, "1 eV": 27, "1.25 eV": 26, "1.5 eV": 32, "2 eV": 18, "3 eV": 14, "5 eV": 7.2}, "plasmonic_quality_−ε1/ε2_at_633_nm": 0.33, "colour_CIELAB": {"L*": 78, "a*": 4, "b*": 5, "C*": 6}, "sunlight_absorbed_by_an_opaque_piece_percent": 40, "daylight_through_a_10_nm_film_percent": 28, "width_of_hyperbolic_range_eV": 0.0, "absorption_of_a_small_sphere_in_water_um2_per_um3": {"400 to 700 nm": 17, "700 to 1350 nm": 5.0}, "mean_interband_ε2_from_800_to_2500_nm": 37}, "ground_state": {"method": "r²SCAN", "program": "dft", "energy_above_hull_meV_per_atom": 87, "magnetic_order": "ferromagnetic"}, "notes_on_the_results": {"notes": ["The free electrons' plasma energy is 3.78 eV (4.1 across c and 3.0 along c). The plasmon is given for light polarised across c, where the crystal conducts best. That polarisation's ε₁ first rises through zero at 2.35 eV, but with an ε₂ of 14 that is too damped to count as a plasmon. The lowest zero that is sharp, or has little loss, is the plasmon at 15.74 eV.", "For light polarised across c, the ε₂ of the transitions between bands is already over 1 at 0.3 eV, the lowest energy that is looked at, so no onset is given. A clear window, in which it stays under 1 just above the plasmon, is looked for only where the plasmon lies under 5 eV.", "At 633 nm, depending on the polarisation, it reflects 58% across c and 65% along c, a contrast of 8 points by the unrounded values.", "The absorption of a small sphere of it in water has no strong, clear peak between 0.5 and 5 eV, but rises to 59 μm² per μm³ by 5 eV. The sphere's plasmon needs ε₁ near −3.5 and a small ε₂.", "From 5.94 eV to 6.73 eV, ε₁ is negative for one polarisation and positive for another, and that is the widest of several such stretches. But to count as hyperbolic it has to be larger in size than ε₂ in both, and no such range is 0.05 eV wide. Within that stretch it comes nearest at 6.24 eV, where ε is −1.4 + 6.7i across c and 1.8 + 7.0i along c."]}, "run_times": {"this_property": ["r²SCAN single point with independent-particle optics (9 atoms, 810 k-points, 405-point k-mesh for the optics, 137 bands, k·p interpolation between the k-points, spin-polarised): 2.6 min on 4 vCPUs (AMD EPYC)."]}}